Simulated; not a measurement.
{"formula": "InGaF4", "space_group": "Cmcm", "property": "phonon spectrum", "method": {"name": "harmonic phonons by finite displacements in r²SCAN", "program": "Our DFT code for the forces and phonopy 4.13 for the interpolation, with our own scripts for the force constants and sums", "known_error": "In our tests of r²SCAN, 11 of 136 crystals with a measured structure had an imaginary mode, and in 7 crystals whose lowest mode was at 20i to 73i cm⁻¹, VASP's lay within 9 cm⁻¹ of it."}, "notes": ["The force constants are from frozen waves at 12 distinct wavevectors, on a superlattice that is at least 15 Å across.", "The LO–TO splitting is from Born charges and ε∞ found by perturbation theory in our DFT code with r²SCAN.", "The optical frequencies at Γ are without the shift of the longitudinal modes.", "The zone's boundary is listed only where a wave doubles the cell.", "The dispersion's lines are in the reciprocal axes of the conventional cell, and run from Γ up to the wave that doubles the primitive cell. A point with * is interpolated, which is least sure for the lowest branches, and can make a real mode imaginary. At ζ = 0 the longitudinal modes have their shift for that direction.", "A negative frequency is an imaginary one.", "Wavevectors q are in the reciprocal axes of the conventional cell. After ≡ comes the shortest equivalent one.", "The remaining notes are on the crystal's structure and ground state.", "The gap of a halide in r²SCAN is typically 25 to 35% too narrow, by our tests."], "caution": "Some of these results are doubtful; see the notes after them.", "values": {"has_imaginary_modes": true, "most_imaginary_frequency_cm-1": -77, "most_imaginary_at": "q = (1/2, 0, 0)", "highest_frequency_cm-1": 621, "optical_frequencies_at_gamma_cm-1": [29, 30, 31, 51, 76, 83, 90, 100, 117, 152, 161, 161, 164, 182, 187, 192, 195, 195, 196, 210, 239, 248, 283, 295, 358, 362, 492, 507, 522, 529, 531, 535, 568], "highest_longitudinal_frequency_at_gamma_cm-1": 597, "frequencies_at_zone_boundary_cm-1": {"q = (1/2, 1/2, 0)": [-76, -61, -40, 40, 42, 43, 48, 66, 79, 85, 110, 127, 159, 166, 176, 176, 183, 192, 196, 215, 265, 268, 268, 275, 296, 322, 333, 353, 376, 377, 402, 502, 515, 522, 588, 621], "q = (1/2, 1/2, 1/2)": [-64, -64, 35, 35, 46, 46, 79, 79, 87, 87, 99, 99, 157, 157, 176, 176, 188, 188, 247, 247, 248, 248, 269, 269, 296, 296, 339, 339, 380, 380, 444, 444, 518, 518, 614, 614], "q = (1, 0, 0) ≡ (0, 1, 0)": [-35, 21, 31, 31, 35, 43, 66, 83, 87, 92, 96, 139, 155, 156, 161, 167, 170, 178, 187, 192, 195, 199, 206, 230, 252, 306, 310, 358, 378, 495, 502, 515, 531, 535, 567, 596], "q = (0, 0, 1/2)": [26, 26, 40, 40, 60, 60, 69, 69, 77, 77, 121, 121, 168, 168, 169, 169, 180, 180, 184, 184, 206, 206, 236, 236, 289, 289, 320, 320, 418, 418, 528, 528, 533, 533, 571, 571], "q = (1, 0, 1/2) ≡ (0, 1, 1/2)": [27, 27, 34, 34, 52, 52, 59, 59, 72, 72, 123, 123, 161, 161, 169, 169, 176, 176, 184, 184, 204, 204, 236, 236, 274, 274, 322, 322, 419, 419, 533, 533, 536, 536, 565, 565]}, "dispersion_cm-1": {"(ζ, 0, 0)": {"ζ = 0": [0, 0, 0, 30, 31, 51, 64, 76, 83, 90, 100, 117, 152, 161, 164, 168, 182, 187, 192, 195, 195, 196, 239, 248, 283, 295, 296, 358, 362, 492, 507, 522, 529, 531, 568, 571], "ζ = 1/2": [-77, -61, -44, 41, 41, 45, 45, 68, 83, 85, 113, 121, 156, 171, 174, 183, 184, 194, 200, 201, 265, 268, 274, 275, 291, 322, 336, 352, 376, 377, 402, 502, 515, 522, 588, 621], "ζ = 1": [-35, 21, 31, 31, 35, 43, 66, 83, 87, 92, 96, 139, 155, 156, 161, 167, 170, 178, 187, 192, 195, 199, 206, 230, 252, 306, 310, 358, 378, 495, 502, 515, 531, 535, 567, 596]}, "(0, ζ, 0)": {"ζ = 0": [0, 0, 0, 29, 30, 31, 51, 83, 90, 100, 117, 124, 152, 161, 161, 164, 182, 187, 192, 195, 195, 196, 210, 241, 248, 283, 311, 362, 372, 492, 507, 522, 531, 535, 568, 597], "ζ = 1/2": [-23, 22, 23, 31, 31, 36, 59, 78, 83, 99, 115, 125, 155, 157, 160, 172, 176, 184, 187, 192, 195, 198, 208, 234, 250, 294, 311, 365, 370, 494, 505, 518, 531, 535, 567, 597], "ζ = 1": [-35, 21, 31, 31, 35, 43, 66, 83, 87, 92, 96, 139, 155, 156, 161, 167, 170, 178, 187, 192, 195, 199, 206, 230, 252, 306, 310, 358, 378, 495, 502, 515, 531, 535, 567, 596]}, "(0, 0, ζ)": {"ζ = 0": [0, 0, 0, 29, 31, 51, 69, 76, 83, 90, 100, 117, 159, 161, 161, 164, 182, 187, 192, 195, 195, 210, 239, 247, 283, 295, 300, 358, 362, 492, 522, 529, 531, 535, 553, 568], "ζ = 1/4*": [20, 22, 30, 38, 47, 50, 75, 76, 77, 85, 100, 138, 145, 164, 164, 165, 182, 184, 186, 197, 202, 209, 235, 244, 284, 294, 305, 344, 379, 464, 526, 529, 532, 535, 563, 570], "ζ = 1/2": [26, 26, 40, 40, 60, 60, 69, 69, 77, 77, 121, 121, 168, 168, 169, 169, 180, 180, 184, 184, 206, 206, 236, 236, 289, 289, 320, 320, 418, 418, 528, 528, 533, 533, 571, 571]}}, "density_of_states": {"bin_width_cm-1": 40, "percent_of_modes": [6, 14, 7, 8, 13, 7, 8, 7, 3, 4, 2, 2, 5, 4, 3, 3], "percent_imaginary": 3.1}, "mean_frequency_cm-1": null, "zero_point_energy_meV_per_atom": null, "vibrational_entropy_J_per_K_mol_atoms": null, "isochoric_heat_capacity_J_per_K_mol_atoms": null}, "structure": {"cell": {"a": 3.829, "b": 13.172, "c": 7.503}, "sites": [["In", "4c", 0, 0.2729, 0.25], ["Ga", "4a", 0, 0, 0], ["F", "4b", 0, 0.5, 0], ["F", "4c", 0, 0.0336, 0.25], ["F", "8f", 0, 0.1372, 0.5527]], "relaxed_in": "r²SCAN", "starting_structure": "a calculated one, made by putting other elements into a structure from the Materials Project or the Crystallography Open Database and relaxing it with the learned potential PET-OMat"}, "ground_state": {"method": "r²SCAN", "program": "our DFT code", "energy_above_hull_meV_per_atom": 29, "magnetic_order": "none"}, "notes_on_the_results": {"notes": ["There are imaginary modes at 8 of the 12 wavevectors that were calculated. The lowest calculated mode is 77i cm⁻¹ at q = (1/2, 0, 0). It has 99% of its kinetic energy on F. F moves furthest. So the crystal would distort at 0 K, unless zero-point motion prevents it. Heat can make such a structure stable, which harmonic phonons can't show.", "The sums over the modes don't count as values, since they need every mode to be real. With every imaginary mode, which is 3.1% of all, taken as a real one of the same size, the sums over the zone give a mean frequency of 234 cm⁻¹, a zero-point energy of 43.6 meV per atom, and at 298 K an entropy of 31.8 and a heat capacity of 21.7 J/(K·mol of atoms).", "The remaining notes are on the crystal's structure and ground state.", "The crystal lies 29 meV per atom above another structure of this formula, one from OQMD in space group C2/c."]}, "run_times": {"this_property": ["Our DFT code, r²SCAN single point, 17 runs (12 atoms, 96 k-points): 13 to 26 s each on 4 vCPUs (Intel Xeon), summing to 6.6 min.", "Our DFT code, r²SCAN single point, 98 runs: from 6 s (24 atoms, 48 k-points) to 43 s (48 atoms, 24 k-points) on 16 vCPUs, summing to 28 min.", "Our DFT code, r²SCAN DFPT permittivity and Born charges with their ground state (12 atoms, 48 k-points, further k-points of its own for the field's response): 15 s on 16 vCPUs (AMD EPYC).", "phonopy, phonon spectrum and thermal properties from given force constants (12 atoms): 3 s on 4 vCPUs (AMD EPYC).", "phonopy, phonon density of states from given force constants (12 atoms): 2 s on 4 vCPUs (AMD EPYC).", "phonopy, phonon dispersion from given force constants (12 atoms): 1 s on 4 vCPUs (AMD EPYC).", "Together these used 8.1 vCPU-hours."]}}